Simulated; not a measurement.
{"formula": "CaLaFeVO6", "space_group": "Pc", "property": "vacancy", "of": {"defect": "Fe vacancy", "charge": 0}, "method": {"name": "r²SCAN+U (U = 2.5 eV on Fe and 1 eV on V) supercell, relaxed in a fixed cell", "program": "dft", "known_error": ""}, "notes": ["It is in an antiferromagnetic supercell of 80 atoms that repeats every 10.9 Å.", "With a U, the energy of elemental Fe has a shift that is fitted to measured formation enthalpies.", "Only the neutral defect was calculated, though in a crystal with a gap a charged one may cost less.", "The remaining notes are on the crystal's structure and ground state.", "In our tests on oxides, the gap in r²SCAN with a U missed measured ones by 0.5 eV on average, and was about as often too wide as too narrow.", "r²SCAN+U can choose the wrong magnetic order, or give one to a crystal that really has none."], "caution": "Some of these results are doubtful; see the notes after them.", "structure": {"cell": {"a": 5.472, "b": 5.54, "c": 9.368, "beta": 125.65}, "sites": [["Ca", "2a", 0, 0.2072, 0], ["La", "2a", 0.4787, 0.2789, 0.4996], ["Fe", "2a", 0.2374, 0.251, 0.7507], ["V", "2a", 0.7361, 0.2498, 0.2486], ["O", "2a", 0.0558, 0.033, 0.2877], ["O", "2a", 0.4122, 0.4581, 0.2092], ["O", "2a", 0.486, 0.0302, 0.7132], ["O", "2a", 0.5791, 0.2627, 0.0114], ["O", "2a", 0.9118, 0.2327, 0.4902], ["O", "2a", 0.9905, 0.4652, 0.793]], "relaxed_in": "r²SCAN+U (U = 2.5 eV on Fe and 1 eV on V)", "starting_structure": "a calculated one from the Materials Project"}, "values": {"formation_energy_with_its_atom_put_in_its_element_eV": 2.55, "element_as": "Fe's fitted energy", "change_of_net_moment_muB": 4.0}, "ground_state": {"method": "r²SCAN+U", "program": "dft", "energy_above_hull_meV_per_atom": 21, "magnetic_order": "antiferromagnetic"}, "notes_on_the_results": {"notes": ["Relaxing moves the nearest atoms: 6 O by 0.06 to 0.24 Å outwards.", "The crystal's gap in r²SCAN+U is 0.97 eV, and the vacancy leaves 6.0 empty states in it, about 0.7 eV above the valence band.", "If Fe's charge in the crystal is +3, as was assumed, its vacancy leaves three holes. A U can hold them on single atoms, so relaxations were started with them on chosen atoms, and with none chosen. In the lowest, they go mainly to 1 V at 3.8 Å and 2 V at 3.9 Å from the empty site. The moment within those atoms' spheres is 0.0 μB, against 0.7 in the crystal. Of the three starts, one ended in that state. The start on 2 V at 3.8 Å and 1 V at 6.6 Å ended with them on 2 V at 3.8 Å and 1 V at 3.9 Å, 0.05 eV higher, and with a net moment of 6.0 μB in the cell against the lowest's 4.0. The start with none chosen ended with them partly on 1 V at 3.9 Å, 3.24 eV higher. No start put a lone hole on a single anion. Other placements may be lower.", "A learned potential (PET-OMat) gave DFT its first guess, and found no other low minimum by pushing the atoms around this vacancy. Four further starting structures for DFT had a new bond between two of the vacancy's anions, or one anion moved into the empty site. One of the first kind gave the lowest form, though those anions moved apart again. Also relaxed: the same site from a starting structure with an anion in the empty site, 0.04 eV higher (its largest move is O's 0.24 Å); the same site from a starting structure with bonded anions, 0.07 eV higher (its largest move is O's 0.23 Å); the same site from its first guess, 0.11 eV higher (its largest move is O's 0.25 Å).", "The crystal lies above a mixture that has elemental Fe, so Fe's chemical potential in it may be above the element's, which would raise the energy by as much.", "The remaining notes are on the crystal's structure and ground state.", "The lowest calculated mixture of competing phases rests on the fitted energy of Fe, with which that metal's compounds are usually off by 0.1 eV for each of its atoms, and seldom by over 0.3. Alloys and other metal-rich compounds of Fe are left out in r²SCAN+U, and one of them might lower the mixture."]}, "run_times": {"this_property": ["The learned potential PET-OMat, relaxations of a supercell with a vacancy (79 atoms, 1 defect position): 60 s on 16 vCPUs (Intel Xeon).", "r²SCAN+U single point, 11 runs (spin-polarised): from 19 s (20 atoms, 64 k-points) to 9.2 min (79 atoms, 16 k-points) on 16 vCPUs, summing to 52 min.", "r²SCAN+U relaxation in a fixed cell, 16 runs (16 k-points, spin-polarised): from 4.7 min (80 atoms, 6 steps) to 45 min (79 atoms, 23 steps) on 16 vCPUs, summing to 4.3 h.", "Together these used 83 vCPU-hours.", "Its runs, timed or not, include those on the perfect crystal, but not any shared ones behind its element's energy."]}}